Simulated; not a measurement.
{"formula": "Fr5RbH6", "space_group": "C2/m", "property": "relaxed structure and formation energy", "method": {"name": "r²SCAN+rVV10", "program": "dft", "known_error": "On compounds with a large volume per atom in our tests, it missed measured formation enthalpies by 0.06 eV per atom and volumes by 1.7% on average."}, "notes": ["A learned potential took the relaxation's first steps, and DFT finished it. No distortion of lower symmetry was looked for, except any that an order of spins or orbitals brings, so the crystal may be unstable against one.", "The values with spin–orbit coupling rest on a further run, with no atom moved. All the others leave it out.", "The hull is built from a list of measured and predicted phases of these elements, in the same method. Most of those were relaxed by a learned potential and then loosely by DFT, which in a few left the potential's cell as it was.", "The formation energy leaves out zero-point energy, which matters with so much hydrogen.", "A label such as Fr1 counts that element's sites, in the structure's order.", "The formation energy is relative to bcc Fr (a calculated form, as the solid has never been made), bcc Rb and H₂ molecules.", "Our list of phases has no other structure of this formula, so none was compared.", "Nearly all the compounds of Fr from which the hull is built are copies of like elements' compounds, so a missing competing phase is likelier than usual.", "Francium has no stable isotope, so this crystal is radioactive.", "The gap in r²SCAN+rVV10 is typically 20 to 30% too narrow, by our tests."], "structure": {"cell": {"a": 7.756, "b": 13.431, "c": 7.752, "beta": 109.52}, "sites": [["Fr", "2a", 0, 0, 0], ["Fr", "4g", 0, 0.3308, 0], ["Fr", "4h", 0, 0.1663, 0.5], ["Rb", "2d", 0, 0.5, 0.5], ["H", "4i", 0.2639, 0, 0.7453], ["H", "8j", 0.2389, 0.3412, 0.7409]], "relaxed_in": "r²SCAN+rVV10", "before_relaxation": {"source": "a guess, made by putting other elements into another crystal's structure, with its cell estimated from like compounds, by learned potentials and a fit to DFT's volumes", "space_group": "C2/m", "cell": {"a": 7.867, "b": 13.634, "c": 7.857, "beta": 109.49}, "sites": [["Fr", "2a", 0, 0, 0], ["Fr", "4g", 0, 0.3322, 0], ["Fr", "4h", 0, 0.1665, 0.5], ["Rb", "2d", 0, 0.5, 0.5], ["H", "4i", 0.262, 0, 0.7457], ["H", "8j", 0.241, 0.3397, 0.7423]]}}, "values": {"formation_energy_eV_per_atom": -0.23, "energy_above_hull_meV_per_atom": 5, "band_gap_eV": 2.26, "gap_is_direct": true, "least_direct_gap_eV": 2.26, "density_g_per_cm3": 5.26, "volume_Å3_per_atom": 31.72, "magnetic_order": "none", "formation_energy_with_spin_orbit_eV_per_atom": -0.235, "band_gap_with_spin_orbit_eV": 2.25, "least_direct_gap_with_spin_orbit_eV": 2.26, "dimensions_of_bonding": 3, "is_polar": false, "nearest_neighbours_Å": {"Rb–H": 3.03, "Fr–H": 3.16}, "neighbours": {"Fr1": "6 H (4 at 3.16 and 2 at 3.28 Å) [FrH₆ octahedron, angles 85 to 95°]", "Fr2": "6 H (4 at 3.16 and 2 at 3.28 Å) [FrH₆ octahedron, angles 85 to 93°]", "Fr3": "6 H (4 at 3.18 and 2 at 3.19 Å) [FrH₆ octahedron, angles 85 to 92°]", "Rb": "6 H (4 at 3.03 and 2 at 3.05 Å) [RbH₆ octahedron]", "H1": "1 Rb at 3.05 Å and 5 Fr (2 at 3.16, 2 at 3.19 and 1 at 3.28 Å)", "H2": "1 Rb at 3.03 Å and 5 Fr (2 at 3.16, 2 at 3.18 and 1 at 3.28 Å)"}, "lowest_mixture_of_other_formulas": [{"formula": "FrH", "space_group": "Fm-3m", "share_of_atoms": 0.833, "formation_energy_eV_per_atom": -0.226, "structure_is_by_analogy": true}, {"formula": "RbH", "space_group": "Fm-3m", "share_of_atoms": 0.167, "formation_energy_eV_per_atom": -0.279, "structure_is_from": "the Materials Project"}], "energy_above_that_mixture_meV_per_atom": 5}, "notes_on_the_results": {"notes": ["The relaxed crystal is itself among the listed phases, one built by analogy with a form of Cs₅RbH₆.", "No moments survive from a start with parallel spins.", "The band gap is direct, at Γ. The valence bands are as high at the zone-boundary point k = (0, 1, 0), to within 0.01 eV. Here k is in the reciprocal axes of the conventional cell."]}, "run_times": {"relaxation_and_ground_state": ["The learned potential PET-MAD, first guess at the structure, which DFT may not use (12 atoms): 12 s on 4 vCPUs (AMD EPYC).", "r²SCAN+rVV10 single point, 2 runs (12 atoms, 3×3×3 k-mesh): 35 s and 65 s (spin-polarised) on 4 vCPUs (Intel Xeon).", "r²SCAN+rVV10 single point (12 atoms, 5×5×5 k-mesh): 34 s on 16 vCPUs (Intel Xeon).", "r²SCAN+rVV10 relaxation (12 atoms, 3×3×3 k-mesh, 4 steps): 31 s on 16 vCPUs (Intel Xeon).", "r²SCAN+rVV10 single point with band energies, 2 runs (12 atoms, 3×3×3 k-mesh): 13 s (bands at 30 k-points) and 17 s (bands at 80 k-points) on 16 vCPUs (Intel Xeon).", "r²SCAN+rVV10+SOC single point with band energies (12 atoms, 3×3×3 k-mesh, bands at 7 k-points): 45 s on 16 vCPUs (Intel Xeon).", "Together these used 45 vCPU-minutes."]}}